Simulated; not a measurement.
{"formula": "La6SiAs2Te3", "space_group": "C2/m", "property": "Bader charges", "method": {"name": "r²SCAN+rVV10, with Bader's analysis of the density", "program": "our DFT code", "known_error": "In our tests on over 100 crystals, our DFT code's and VASP's mean charges of an element differed by 0.01 e in the median, and by about 0.3 e at most, in perchlorates, where our DFT code's match a calculation with all the electrons."}, "notes": ["Sites are numbered by element in the order of the structure's list, and are given only where an element's atoms differ by 0.05 e or more.", "A Bader charge is not an oxidation state: in a salt it's usually smaller, and in an alloy it also counts how the atoms share the space.", "Our own script averages the atoms' charges, and gives any maximum of the density on a bond between two like atoms of a non-metal or metalloid to those atoms.", "Electrons between the atoms, as in an electride, count as an atom's unless the density has a maximum there.", "The values leave out spin–orbit coupling."], "values": {"mean_charges_e": {"La": 1.58, "Si": -1.93, "As": -1.78, "Te": -1.34}, "charges_of_unlike_sites_e": {"La1": 1.58, "La2": 1.62, "La3": 1.55}, "mean_basin_volumes_Å3": {"La": 24.0, "Si": 36.9, "As": 36.2, "Te": 42.7}}, "structure": {"cell": {"a": 19.635, "b": 4.443, "c": 9.032, "beta": 104.65}, "sites": [["La", "4i", 0.1594, 0, 0.0955], ["La", "4i", 0.172, 0, 0.5692], ["La", "4i", 0.4952, 0, 0.7664], ["Si", "2a", 0, 0, 0], ["As", "4i", 0.3326, 0, 0.665], ["Te", "2c", 0, 0, 0.5], ["Te", "4i", 0.3323, 0, 0.1672]], "relaxed_in": "r²SCAN+rVV10", "starting_structure": "a calculated one from the Alexandria database"}, "ground_state": {"method": "r²SCAN+rVV10", "program": "our DFT code", "energy_above_hull_meV_per_atom": 1, "magnetic_order": "none"}, "run_times": {"this_property": ["Our DFT code, r²SCAN+rVV10 single point with Bader charges (12 atoms, 270 k-points): 29 s on 16 vCPUs (AMD EPYC)."]}}